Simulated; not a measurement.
{"series": "one dangling bond's passivants (at H127, a dangling bond on Si, backed by three O) in a stack of SiO₂ on strained Si₀.₇₅Ge₀.₂₅(110), by the passivant", "what_changes": "the passivant", "about": "These values are gathered from the members' own records, and the series may have further members that aren't given here. A pair of members is compared in the methods that have both. The methods disagree on it if two put it in opposite orders, each by more than any stated margin, and it's otherwise too close to tell if one is within that margin. Signs are counted likewise. A percentage is null where the mean size is within the margin. Agreement between methods doesn't show that they're right.", "quantities": [{"quantity": "the energy that passivation takes up, in eV, with atoms exchanged with their elements and the Fermi level at mid-gap in Si₀.₇₅Ge₀.₂₅", "methods_and_checks": ["Plane-wave PAW DFT, with waves that fade out about a cutoff of 510 eV and end at 561, the one k-point (¼, ¼, ¼) and 0.01 eV of Gaussian smearing. The meta-GGA r²SCAN and the screened hybrid HSE06 each relaxed all the atoms, at a fixed lattice. The learned potential PET-MAD proposed the forms. Each defect is in its lowest held charge, and a group such as OH is whole unless a note says otherwise. A layer's band edges are calculated apart, in the same functional on a k-mesh, and lined up by the potential at its inner atoms. They are the bulk material's, and lack a thin layer's confinement, though a monolayer's are those of the lone sheet. A crystal's have r²SCAN's shift from spin–orbit coupling, which nothing else has, and a glass's lie in the tails of its bands. Against 10 measured activation energies of H₂'s reaction with dangling bonds and of the H's loss, with zero-point terms, HSE06 was 0.35 eV off on average (16% of their size). That missed our marks, but beat predicting no change between like cases. The others' mean misses were: HISS 0.36 eV (17%), r²SCAN 0.39 eV (18%). At the Si and Ge of a channel, its barriers counted from H₂ in the gas were on average 0.33 eV too low (21%), and its energies to free an H atom 0.48 eV too high (18%). Some of the measured barriers count from H₂ dissolved in the oxide, which could move that first error by 0.1 eV (6%) either way. Those are all in Si, SiGe, SiC or SiO₂, and no other material's, passivant's or step's energy was checked. r²SCAN's anharmonic X–H stretches were on average 2.6% from 12 measured ones, some of them on free surfaces. That failed our check, as it did no better between like cases than predicting no change. Against 10 measured levels of dangling bonds at Si and SiC under SiO₂, HSE06 was 0.58 eV off on average (28% of the gap). That failed our check, as it did no better between like cases than predicting no change. On Si its +1/0 levels were on average 0.31 eV too low (28%), and its 0/−1 levels 0.13 eV too high (12%). On SiC those of a C adatom over a second-layer C, which may not be the measured centre, were 2.01 eV too high (62%). Against 46 measured levels of main-group defects in bulk crystals, placed in the middle of such stacks' channels, HSE06 gave a value for 43, and was 0.13 eV off on average (7% of the gap). That missed our marks, but beat predicting no change between like cases. Against 24 measured levels of transition metals placed likewise, HSE06 was 0.18 eV off on average (13% of the gap). That passed our check. Against 9 measured levels in insulators, which are less surely assigned, HSE06 gave a value for 7, and was 0.54 eV off on average (8% of the insulator's calculated gap), mostly too low. That missed our marks, but beat predicting no change between like cases. Against 36 measured valence offsets at insulators, HSE06 was 0.73 eV off on average (36% of their size), mostly too low. That missed our marks, but beat predicting no change between like cases. HSE06's isotropic hyperfine couplings were a median of 22% from 9 measured ones. That missed our marks, but beat predicting no change between like cases."], "members": [{"member": "Al in place of the Si", "note": "At mid-gap HSE06 has the charge +1 when bare, and 0 with the passivant. Bare: In r²SCAN the search found a lower electronic state for charge −1, whose energy is given without a relaxation of its own.", "HSE06": -1.6, "HISS": -1.62, "r²SCAN": -1.7}, {"member": "As in place of the Si", "note": "At mid-gap HSE06 has the charge +1 when bare, and 0 with the passivant. Bare: In r²SCAN the search found a lower electronic state for charge −1, whose energy is given without a relaxation of its own.", "HSE06": 1.82, "HISS": 2.11, "r²SCAN": 1.87}, {"member": "B in place of the Si", "note": "At mid-gap HSE06 has the charge +1 when bare, and 0 with the passivant. Bare: In r²SCAN the search found a lower electronic state for charge −1, whose energy is given without a relaxation of its own.", "HSE06": -1.68, "HISS": -1.53, "r²SCAN": -1.59}, {"member": "Br", "note": "At mid-gap HSE06 has the charge +1 when bare, and 0 with the passivant. The stack was built round an H atom at this site, so a larger passivant may have less room than one that was there as the insulator grew. Bare: In r²SCAN the search found a lower electronic state for charge −1, whose energy is given without a relaxation of its own.", "HSE06": -2.5, "HISS": -2.62, "r²SCAN": -2.79}, {"member": "CH₃", "note": "At mid-gap HSE06 has the charge +1 when bare, and 0 with the passivant. The stack was built round an H atom at this site, so a larger passivant may have less room than one that was there as the insulator grew. Bare: In r²SCAN the search found a lower electronic state for charge −1, whose energy is given without a relaxation of its own.", "HSE06": -2.7, "HISS": -2.83, "r²SCAN": -2.83}, {"member": "Cl", "note": "At mid-gap HSE06 has the charge +1 when bare, and 0 with the passivant. The stack was built round an H atom at this site, so a larger passivant may have less room than one that was there as the insulator grew. Bare: In r²SCAN the search found a lower electronic state for charge −1, whose energy is given without a relaxation of its own.", "HSE06": -3.24, "HISS": -3.35, "r²SCAN": -3.51}, {"member": "F", "note": "At mid-gap HSE06 has the charge +1 when bare, and 0 with the passivant. The stack was built round an H atom at this site, so a larger passivant may have less room than one that was there as the insulator grew. Bare: In r²SCAN the search found a lower electronic state for charge −1, whose energy is given without a relaxation of its own.", "HSE06": -6.01, "HISS": -6.22, "r²SCAN": -6.17}, {"member": "H", "note": "At mid-gap HSE06 has the charge +1 when bare, and 0 with the passivant. Bare: In r²SCAN the search found a lower electronic state for charge −1, whose energy is given without a relaxation of its own.", "HSE06": -1.86, "HISS": -1.85, "r²SCAN": -1.9}, {"member": "NH₂", "note": "At mid-gap HSE06 has the charge +1 when bare, and 0 with the passivant. The stack was built round an H atom at this site, so a larger passivant may have less room than one that was there as the insulator grew. Bare: In r²SCAN the search found a lower electronic state for charge −1, whose energy is given without a relaxation of its own.", "HSE06": -3.32, "HISS": -3.53, "r²SCAN": -3.45}, {"member": "O", "note": "At mid-gap HSE06 has the charge +1 when bare, and −1 with the passivant. The stack was built round an H atom at this site, so a larger passivant may have less room than one that was there as the insulator grew. Bare: In r²SCAN the search found a lower electronic state for charge −1, whose energy is given without a relaxation of its own.", "HSE06": -2.84, "HISS": -2.89, "r²SCAN": -3.19}, {"member": "OH", "note": "At mid-gap HSE06 has the charge +1 when bare, and 0 with the passivant. The stack was built round an H atom at this site, so a larger passivant may have less room than one that was there as the insulator grew. Bare: In r²SCAN the search found a lower electronic state for charge −1, whose energy is given without a relaxation of its own.", "HSE06": -5.43, "HISS": -5.65, "r²SCAN": -5.55}, {"member": "P in place of the Si", "note": "At mid-gap HSE06 has the charge +1 when bare, and 0 with the passivant. Bare: In r²SCAN the search found a lower electronic state for charge −1, whose energy is given without a relaxation of its own.", "r²SCAN": 0.8}, {"member": "S", "note": "At mid-gap HSE06 has the charge +1 when bare, and −1 with the passivant. The stack was built round an H atom at this site, so a larger passivant may have less room than one that was there as the insulator grew. Bare: In r²SCAN the search found a lower electronic state for charge −1, whose energy is given without a relaxation of its own.", "r²SCAN": -0.91}, {"member": "SH", "note": "At mid-gap HSE06 has the charge +1 when bare, and 0 with the passivant. The stack was built round an H atom at this site, so a larger passivant may have less room than one that was there as the insulator grew. Bare: In r²SCAN the search found a lower electronic state for charge −1, whose energy is given without a relaxation of its own.", "HSE06": -2.15, "HISS": -2.3, "r²SCAN": -2.3}, {"member": "Sb in place of the Si", "note": "At mid-gap HSE06 has the charge +1 when bare, and 0 with the passivant. Bare: In r²SCAN the search found a lower electronic state for charge −1, whose energy is given without a relaxation of its own.", "HSE06": 1.77, "HISS": 2.05, "r²SCAN": 1.65}]}, {"quantity": "the binding energy against the free atoms or radicals, in eV, with the Fermi level at mid-gap in Si₀.₇₅Ge₀.₂₅", "methods_and_checks": ["Plane-wave PAW DFT, with waves that fade out about a cutoff of 510 eV and end at 561, the one k-point (¼, ¼, ¼) and 0.01 eV of Gaussian smearing. The meta-GGA r²SCAN and the screened hybrid HSE06 each relaxed all the atoms, at a fixed lattice. The learned potential PET-MAD proposed the forms. Each defect is in its lowest held charge, and a group such as OH is whole unless a note says otherwise. A layer's band edges are calculated apart, in the same functional on a k-mesh, and lined up by the potential at its inner atoms. They are the bulk material's, and lack a thin layer's confinement, though a monolayer's are those of the lone sheet. A crystal's have r²SCAN's shift from spin–orbit coupling, which nothing else has, and a glass's lie in the tails of its bands. Against 10 measured activation energies of H₂'s reaction with dangling bonds and of the H's loss, with zero-point terms, HSE06 was 0.35 eV off on average (16% of their size). That missed our marks, but beat predicting no change between like cases. The others' mean misses were: HISS 0.36 eV (17%), r²SCAN 0.39 eV (18%). At the Si and Ge of a channel, its barriers counted from H₂ in the gas were on average 0.33 eV too low (21%), and its energies to free an H atom 0.48 eV too high (18%). Some of the measured barriers count from H₂ dissolved in the oxide, which could move that first error by 0.1 eV (6%) either way. Those are all in Si, SiGe, SiC or SiO₂, and no other material's, passivant's or step's energy was checked. r²SCAN's anharmonic X–H stretches were on average 2.6% from 12 measured ones, some of them on free surfaces. That failed our check, as it did no better between like cases than predicting no change. Against 10 measured levels of dangling bonds at Si and SiC under SiO₂, HSE06 was 0.58 eV off on average (28% of the gap). That failed our check, as it did no better between like cases than predicting no change. On Si its +1/0 levels were on average 0.31 eV too low (28%), and its 0/−1 levels 0.13 eV too high (12%). On SiC those of a C adatom over a second-layer C, which may not be the measured centre, were 2.01 eV too high (62%). Against 46 measured levels of main-group defects in bulk crystals, placed in the middle of such stacks' channels, HSE06 gave a value for 43, and was 0.13 eV off on average (7% of the gap). That missed our marks, but beat predicting no change between like cases. Against 24 measured levels of transition metals placed likewise, HSE06 was 0.18 eV off on average (13% of the gap). That passed our check. Against 9 measured levels in insulators, which are less surely assigned, HSE06 gave a value for 7, and was 0.54 eV off on average (8% of the insulator's calculated gap), mostly too low. That missed our marks, but beat predicting no change between like cases. Against 36 measured valence offsets at insulators, HSE06 was 0.73 eV off on average (36% of their size), mostly too low. That missed our marks, but beat predicting no change between like cases. HSE06's isotropic hyperfine couplings were a median of 22% from 9 measured ones. That missed our marks, but beat predicting no change between like cases."], "members": [{"member": "Br", "note": "At mid-gap HSE06 has the charge +1 when bare, and 0 with the passivant. The stack was built round an H atom at this site, so a larger passivant may have less room than one that was there as the insulator grew. Bare: In r²SCAN the search found a lower electronic state for charge −1, whose energy is given without a relaxation of its own.", "HSE06": 3.64, "HISS": 3.68, "r²SCAN": 3.94}, {"member": "CH₃", "note": "At mid-gap HSE06 has the charge +1 when bare, and 0 with the passivant. The stack was built round an H atom at this site, so a larger passivant may have less room than one that was there as the insulator grew. Bare: In r²SCAN the search found a lower electronic state for charge −1, whose energy is given without a relaxation of its own.", "HSE06": 3.81, "HISS": 3.83, "r²SCAN": 3.93}, {"member": "Cl", "note": "At mid-gap HSE06 has the charge +1 when bare, and 0 with the passivant. The stack was built round an H atom at this site, so a larger passivant may have less room than one that was there as the insulator grew. Bare: In r²SCAN the search found a lower electronic state for charge −1, whose energy is given without a relaxation of its own.", "HSE06": 4.54, "HISS": 4.56, "r²SCAN": 4.8}, {"member": "F", "note": "At mid-gap HSE06 has the charge +1 when bare, and 0 with the passivant. The stack was built round an H atom at this site, so a larger passivant may have less room than one that was there as the insulator grew. Bare: In r²SCAN the search found a lower electronic state for charge −1, whose energy is given without a relaxation of its own.", "HSE06": 6.79, "HISS": 6.86, "r²SCAN": 7.02}, {"member": "H", "note": "At mid-gap HSE06 has the charge +1 when bare, and 0 with the passivant. Bare: In r²SCAN the search found a lower electronic state for charge −1, whose energy is given without a relaxation of its own.", "HSE06": 4.12, "HISS": 4.11, "r²SCAN": 4.24}, {"member": "NH₂", "note": "At mid-gap HSE06 has the charge +1 when bare, and 0 with the passivant. The stack was built round an H atom at this site, so a larger passivant may have less room than one that was there as the insulator grew. Bare: In r²SCAN the search found a lower electronic state for charge −1, whose energy is given without a relaxation of its own.", "HSE06": 4.8, "HISS": 4.88, "r²SCAN": 4.93}, {"member": "O", "note": "At mid-gap HSE06 has the charge +1 when bare, and −1 with the passivant. The stack was built round an H atom at this site, so a larger passivant may have less room than one that was there as the insulator grew. Bare: In r²SCAN the search found a lower electronic state for charge −1, whose energy is given without a relaxation of its own.", "HSE06": 5.56, "HISS": 5.42, "r²SCAN": 6.02}, {"member": "OH", "note": "At mid-gap HSE06 has the charge +1 when bare, and 0 with the passivant. The stack was built round an H atom at this site, so a larger passivant may have less room than one that was there as the insulator grew. Bare: In r²SCAN the search found a lower electronic state for charge −1, whose energy is given without a relaxation of its own.", "HSE06": 5.82, "HISS": 5.87, "r²SCAN": 6.0}, {"member": "S", "note": "At mid-gap HSE06 has the charge +1 when bare, and −1 with the passivant. The stack was built round an H atom at this site, so a larger passivant may have less room than one that was there as the insulator grew. Bare: In r²SCAN the search found a lower electronic state for charge −1, whose energy is given without a relaxation of its own.", "HSE06": 3.41, "HISS": 3.34, "r²SCAN": 3.86}, {"member": "SH", "note": "At mid-gap HSE06 has the charge +1 when bare, and 0 with the passivant. The stack was built round an H atom at this site, so a larger passivant may have less room than one that was there as the insulator grew. Bare: In r²SCAN the search found a lower electronic state for charge −1, whose energy is given without a relaxation of its own.", "HSE06": 3.5, "HISS": 3.53, "r²SCAN": 3.74}], "agreement": {"margin": 0.05, "all methods": {"on_each_member's_sign": {"agree": 10, "disagree": 0}, "on_each_pair's_order": {"agree": 42, "disagree": 1, "too_close_to_tell": 2}}, "HISS against HSE06": {"on_each_member's_sign": {"agree": 10, "disagree": 0}, "on_each_pair's_order": {"agree": 45, "disagree": 0}, "mean_difference": 0.009, "mean_absolute_difference_as_percent_of_the_mean_size": 1.2, "mean_absolute_difference_in_changes_between_members_as_percent_of_their_mean_size": 5.6}, "r²SCAN against HSE06": {"on_each_member's_sign": {"agree": 10, "disagree": 0}, "on_each_pair's_order": {"agree": 42, "disagree": 1, "too_close_to_tell": 2}, "mean_difference": 0.249, "mean_absolute_difference_as_percent_of_the_mean_size": 5.4, "mean_absolute_difference_in_changes_between_members_as_percent_of_their_mean_size": 10.8}}}, {"quantity": "the level 0/−1 with the passivant, in eV over the valence edge of Si₀.₇₅Ge₀.₂₅", "methods_and_checks": ["Plane-wave PAW DFT, with waves that fade out about a cutoff of 510 eV and end at 561, the one k-point (¼, ¼, ¼) and 0.01 eV of Gaussian smearing. The meta-GGA r²SCAN and the screened hybrid HSE06 each relaxed all the atoms, at a fixed lattice. The learned potential PET-MAD proposed the forms. Each defect is in its lowest held charge, and a group such as OH is whole unless a note says otherwise. A layer's band edges are calculated apart, in the same functional on a k-mesh, and lined up by the potential at its inner atoms. They are the bulk material's, and lack a thin layer's confinement, though a monolayer's are those of the lone sheet. A crystal's have r²SCAN's shift from spin–orbit coupling, which nothing else has, and a glass's lie in the tails of its bands. Against 10 measured activation energies of H₂'s reaction with dangling bonds and of the H's loss, with zero-point terms, HSE06 was 0.35 eV off on average (16% of their size). That missed our marks, but beat predicting no change between like cases. The others' mean misses were: HISS 0.36 eV (17%), r²SCAN 0.39 eV (18%). At the Si and Ge of a channel, its barriers counted from H₂ in the gas were on average 0.33 eV too low (21%), and its energies to free an H atom 0.48 eV too high (18%). Some of the measured barriers count from H₂ dissolved in the oxide, which could move that first error by 0.1 eV (6%) either way. Those are all in Si, SiGe, SiC or SiO₂, and no other material's, passivant's or step's energy was checked. r²SCAN's anharmonic X–H stretches were on average 2.6% from 12 measured ones, some of them on free surfaces. That failed our check, as it did no better between like cases than predicting no change. Against 10 measured levels of dangling bonds at Si and SiC under SiO₂, HSE06 was 0.58 eV off on average (28% of the gap). That failed our check, as it did no better between like cases than predicting no change. On Si its +1/0 levels were on average 0.31 eV too low (28%), and its 0/−1 levels 0.13 eV too high (12%). On SiC those of a C adatom over a second-layer C, which may not be the measured centre, were 2.01 eV too high (62%). Against 46 measured levels of main-group defects in bulk crystals, placed in the middle of such stacks' channels, HSE06 gave a value for 43, and was 0.13 eV off on average (7% of the gap). That missed our marks, but beat predicting no change between like cases. Against 24 measured levels of transition metals placed likewise, HSE06 was 0.18 eV off on average (13% of the gap). That passed our check. Against 9 measured levels in insulators, which are less surely assigned, HSE06 gave a value for 7, and was 0.54 eV off on average (8% of the insulator's calculated gap), mostly too low. That missed our marks, but beat predicting no change between like cases. Against 36 measured valence offsets at insulators, HSE06 was 0.73 eV off on average (36% of their size), mostly too low. That missed our marks, but beat predicting no change between like cases. HSE06's isotropic hyperfine couplings were a median of 22% from 9 measured ones. That missed our marks, but beat predicting no change between like cases."], "members": [{"member": "O", "note": "The stack was built round an H atom at this site, so a larger passivant may have less room than one that was there as the insulator grew. Bare: In r²SCAN the search found a lower electronic state for charge −1, whose energy is given without a relaxation of its own.", "HSE06": -0.27, "HISS": -0.01, "TASK": -0.64}, {"member": "S", "note": "The stack was built round an H atom at this site, so a larger passivant may have less room than one that was there as the insulator grew. Bare: In r²SCAN the search found a lower electronic state for charge −1, whose energy is given without a relaxation of its own.", "HSE06": 0.38, "TASK": -0.13, "r²SCAN": 0.05}]}]}